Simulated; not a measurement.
{"series": "exchange with a surface group, as the face changes (reaction: PH₃(g) + H* → PH₂* + H₂(g); crystal: Ge; cover of the other sites: H; at a surface Ge atom)", "what_changes": "the face", "about": "These values are gathered from the members' own records, and the series may have further members that aren't given here. A pair of members is compared in the methods that have both. The methods disagree on it if two put it in opposite orders, each by more than any stated margin, and it's otherwise too close to tell if one is within that margin. Signs are counted likewise. A percentage is null where the mean size is within the margin. Agreement between methods doesn't show that they're right.", "quantities": [{"quantity": "the barrier from the lowest earlier minimum on the surface to the saddle, in eV", "methods_and_checks": ["Plane-wave PAW DFT on slabs in the DFT code, with no zero-point terms. A learned potential proposed the structures, r²SCAN+rVV10 converged them, and any other method is a single point on those. This sort of step hasn't been checked against measurements. Where 17 of our saddles' energies from the gas were set against experiments, mostly for small molecules on silicon and metals, r²SCAN+rVV10 was off by 0.38 eV on average (70% of their mean size), and too low in 16. On the same structures the error was 0.30 eV (55%) in rev-vdW-DF2, 0.28 eV (51%) in RPBE. RPBE has no dispersion term, so can put a state that dispersion binds, as it does a large adsorbed molecule, far too high. The methods' agreement is therefore also counted without it. A value “on a cluster” is a hybrid's on the slab, corrected to the named method on a cluster that is cut from it, and so isn't independent of that hybrid's."], "members": [{"member": "(001)-2×1", "r²SCAN+rVV10": 2.1, "CCSD(T) on a cluster": 2.57, "HSE06-D3(BJ)": 2.18, "rev-vdW-DF2": 1.92, "RPBE": 1.95, "ωB97M-V": 2.61}, {"member": "(110)", "r²SCAN+rVV10": 2.1, "CCSD(T) on a cluster": 2.52, "HSE06-D3(BJ)": 2.13, "rev-vdW-DF2": 1.94, "RPBE": 2.22, "ωB97M-V": 2.56}, {"member": "(111)", "r²SCAN+rVV10": 1.98, "CCSD(T) on a cluster": 2.36, "HSE06-D3(BJ)": 2.05, "rev-vdW-DF2": 1.8, "RPBE": 2.0, "ωB97M-V on a cluster": 2.4}], "agreement": {"margin": 0.03, "all methods but CCSD(T) on a cluster and RPBE and ωB97M-V on a cluster": {"on_each_member's_sign": {"agree": 3, "disagree": 0}, "on_each_pair's_order": {"agree": 2, "disagree": 0, "too_close_to_tell": 1}}, "all methods": {"on_each_member's_sign": {"agree": 3, "disagree": 0}, "on_each_pair's_order": {"agree": 1, "disagree": 2}}, "HSE06-D3(BJ) against r²SCAN+rVV10": {"on_each_member's_sign": {"agree": 3, "disagree": 0}, "on_each_pair's_order": {"agree": 2, "disagree": 0, "too_close_to_tell": 1}, "mean_difference": 0.06, "mean_absolute_difference_as_percent_of_the_mean_size": 2.9, "mean_absolute_difference_in_changes_between_members_as_percent_of_their_mean_size": 41.7}, "rev-vdW-DF2 against r²SCAN+rVV10": {"on_each_member's_sign": {"agree": 3, "disagree": 0}, "on_each_pair's_order": {"agree": 2, "disagree": 0, "too_close_to_tell": 1}, "mean_difference": -0.173, "mean_absolute_difference_as_percent_of_the_mean_size": 8.4, "mean_absolute_difference_in_changes_between_members_as_percent_of_their_mean_size": 16.7}, "ωB97M-V against r²SCAN+rVV10": {"on_each_member's_sign": {"agree": 2, "disagree": 0}, "on_each_pair's_order": {"agree": 0, "disagree": 0, "too_close_to_tell": 1}, "mean_difference": 0.485, "mean_absolute_difference_as_percent_of_the_mean_size": 23.1, "mean_absolute_difference_in_changes_between_members_as_percent_of_their_mean_size": null}, "CCSD(T) on a cluster against r²SCAN+rVV10": {"on_each_member's_sign": {"agree": 3, "disagree": 0}, "on_each_pair's_order": {"agree": 2, "disagree": 0, "too_close_to_tell": 1}, "mean_difference": 0.423, "mean_absolute_difference_as_percent_of_the_mean_size": 20.6, "mean_absolute_difference_in_changes_between_members_as_percent_of_their_mean_size": 75.0}, "RPBE against r²SCAN+rVV10": {"on_each_member's_sign": {"agree": 3, "disagree": 0}, "on_each_pair's_order": {"agree": 1, "disagree": 1, "too_close_to_tell": 1}, "mean_difference": -0.00333, "mean_absolute_difference_as_percent_of_the_mean_size": 4.7, "mean_absolute_difference_in_changes_between_members_as_percent_of_their_mean_size": 225.0}}}, {"quantity": "the largest rise on the whole way from the reactants to the products, any desorption included, in eV", "methods_and_checks": ["Plane-wave PAW DFT on slabs in the DFT code, with no zero-point terms. A learned potential proposed the structures, r²SCAN+rVV10 converged them, and any other method is a single point on those. This sort of step hasn't been checked against measurements. Where 17 of our saddles' energies from the gas were set against experiments, mostly for small molecules on silicon and metals, r²SCAN+rVV10 was off by 0.38 eV on average (70% of their mean size), and too low in 16. On the same structures the error was 0.30 eV (55%) in rev-vdW-DF2, 0.28 eV (51%) in RPBE. RPBE has no dispersion term, so can put a state that dispersion binds, as it does a large adsorbed molecule, far too high. The methods' agreement is therefore also counted without it. A value “on a cluster” is a hybrid's on the slab, corrected to the named method on a cluster that is cut from it, and so isn't independent of that hybrid's."], "members": [{"member": "(001)-2×1", "r²SCAN+rVV10": 2.1, "CCSD(T) on a cluster": 2.57, "HSE06-D3(BJ)": 2.18, "rev-vdW-DF2": 1.92, "RPBE": 2.15, "ωB97M-V": 2.61}, {"member": "(110)", "r²SCAN+rVV10": 2.1, "CCSD(T) on a cluster": 2.52, "HSE06-D3(BJ)": 2.13, "rev-vdW-DF2": 1.94, "RPBE": 2.29, "ωB97M-V": 2.56}, {"member": "(111)", "r²SCAN+rVV10": 1.98, "CCSD(T) on a cluster": 2.36, "HSE06-D3(BJ)": 2.05, "rev-vdW-DF2": 1.8, "RPBE": 2.13, "ωB97M-V on a cluster": 2.4}], "agreement": {"margin": 0.03, "all methods but CCSD(T) on a cluster and RPBE and ωB97M-V on a cluster": {"on_each_member's_sign": {"agree": 3, "disagree": 0}, "on_each_pair's_order": {"agree": 2, "disagree": 0, "too_close_to_tell": 1}}, "all methods": {"on_each_member's_sign": {"agree": 3, "disagree": 0}, "on_each_pair's_order": {"agree": 1, "disagree": 1, "too_close_to_tell": 1}}, "HSE06-D3(BJ) against r²SCAN+rVV10": {"on_each_member's_sign": {"agree": 3, "disagree": 0}, "on_each_pair's_order": {"agree": 2, "disagree": 0, "too_close_to_tell": 1}, "mean_difference": 0.06, "mean_absolute_difference_as_percent_of_the_mean_size": 2.9, "mean_absolute_difference_in_changes_between_members_as_percent_of_their_mean_size": 41.7}, "rev-vdW-DF2 against r²SCAN+rVV10": {"on_each_member's_sign": {"agree": 3, "disagree": 0}, "on_each_pair's_order": {"agree": 2, "disagree": 0, "too_close_to_tell": 1}, "mean_difference": -0.173, "mean_absolute_difference_as_percent_of_the_mean_size": 8.4, "mean_absolute_difference_in_changes_between_members_as_percent_of_their_mean_size": 16.7}, "ωB97M-V against r²SCAN+rVV10": {"on_each_member's_sign": {"agree": 2, "disagree": 0}, "on_each_pair's_order": {"agree": 0, "disagree": 0, "too_close_to_tell": 1}, "mean_difference": 0.485, "mean_absolute_difference_as_percent_of_the_mean_size": 23.1, "mean_absolute_difference_in_changes_between_members_as_percent_of_their_mean_size": null}, "CCSD(T) on a cluster against r²SCAN+rVV10": {"on_each_member's_sign": {"agree": 3, "disagree": 0}, "on_each_pair's_order": {"agree": 2, "disagree": 0, "too_close_to_tell": 1}, "mean_difference": 0.423, "mean_absolute_difference_as_percent_of_the_mean_size": 20.6, "mean_absolute_difference_in_changes_between_members_as_percent_of_their_mean_size": 75.0}, "RPBE against r²SCAN+rVV10": {"on_each_member's_sign": {"agree": 3, "disagree": 0}, "on_each_pair's_order": {"agree": 1, "disagree": 0, "too_close_to_tell": 2}, "mean_difference": 0.13, "mean_absolute_difference_as_percent_of_the_mean_size": 6.3, "mean_absolute_difference_in_changes_between_members_as_percent_of_their_mean_size": 116.7}}}, {"quantity": "the saddle's energy from the gas, in eV", "methods_and_checks": ["Plane-wave PAW DFT on slabs in the DFT code, with no zero-point terms. A learned potential proposed the structures, r²SCAN+rVV10 converged them, and any other method is a single point on those. This sort of step hasn't been checked against measurements. Where 17 of our saddles' energies from the gas were set against experiments, mostly for small molecules on silicon and metals, r²SCAN+rVV10 was off by 0.38 eV on average (70% of their mean size), and too low in 16. On the same structures the error was 0.30 eV (55%) in rev-vdW-DF2, 0.28 eV (51%) in RPBE. RPBE has no dispersion term, so can put a state that dispersion binds, as it does a large adsorbed molecule, far too high. The methods' agreement is therefore also counted without it. A value “on a cluster” is a hybrid's on the slab, corrected to the named method on a cluster that is cut from it, and so isn't independent of that hybrid's."], "members": [{"member": "(001)-2×1", "r²SCAN+rVV10": 1.88, "CCSD(T) on a cluster": 2.27, "HSE06-D3(BJ)": 1.85, "rev-vdW-DF2": 1.72, "RPBE": 2.15, "ωB97M-V": 2.31}, {"member": "(110)", "r²SCAN+rVV10": 1.95, "CCSD(T) on a cluster": 2.35, "HSE06-D3(BJ)": 1.92, "rev-vdW-DF2": 1.79, "RPBE": 2.29, "ωB97M-V": 2.38}, {"member": "(111)", "r²SCAN+rVV10": 1.85, "CCSD(T) on a cluster": 2.16, "HSE06-D3(BJ)": 1.83, "rev-vdW-DF2": 1.67, "RPBE": 2.13, "ωB97M-V on a cluster": 2.21}], "agreement": {"margin": 0.03, "all methods but CCSD(T) on a cluster and RPBE and ωB97M-V on a cluster": {"on_each_member's_sign": {"agree": 3, "disagree": 0}, "on_each_pair's_order": {"agree": 2, "disagree": 0, "too_close_to_tell": 1}}, "all methods": {"on_each_member's_sign": {"agree": 3, "disagree": 0}, "on_each_pair's_order": {"agree": 2, "disagree": 0, "too_close_to_tell": 1}}, "HSE06-D3(BJ) against r²SCAN+rVV10": {"on_each_member's_sign": {"agree": 3, "disagree": 0}, "on_each_pair's_order": {"agree": 2, "disagree": 0, "too_close_to_tell": 1}, "mean_difference": -0.0267, "mean_absolute_difference_as_percent_of_the_mean_size": 1.4, "mean_absolute_difference_in_changes_between_members_as_percent_of_their_mean_size": 10.0}, "rev-vdW-DF2 against r²SCAN+rVV10": {"on_each_member's_sign": {"agree": 3, "disagree": 0}, "on_each_pair's_order": {"agree": 2, "disagree": 0, "too_close_to_tell": 1}, "mean_difference": -0.167, "mean_absolute_difference_as_percent_of_the_mean_size": 8.8, "mean_absolute_difference_in_changes_between_members_as_percent_of_their_mean_size": 20.0}, "ωB97M-V against r²SCAN+rVV10": {"on_each_member's_sign": {"agree": 2, "disagree": 0}, "on_each_pair's_order": {"agree": 1, "disagree": 0}, "mean_difference": 0.43, "mean_absolute_difference_as_percent_of_the_mean_size": 22.5, "mean_absolute_difference_in_changes_between_members_as_percent_of_their_mean_size": 0.0}, "CCSD(T) on a cluster against r²SCAN+rVV10": {"on_each_member's_sign": {"agree": 3, "disagree": 0}, "on_each_pair's_order": {"agree": 2, "disagree": 0, "too_close_to_tell": 1}, "mean_difference": 0.367, "mean_absolute_difference_as_percent_of_the_mean_size": 19.4, "mean_absolute_difference_in_changes_between_members_as_percent_of_their_mean_size": 90.0}, "RPBE against r²SCAN+rVV10": {"on_each_member's_sign": {"agree": 3, "disagree": 0}, "on_each_pair's_order": {"agree": 2, "disagree": 0, "too_close_to_tell": 1}, "mean_difference": 0.297, "mean_absolute_difference_as_percent_of_the_mean_size": 15.7, "mean_absolute_difference_in_changes_between_members_as_percent_of_their_mean_size": 70.0}}}, {"quantity": "the adsorption energy, in eV", "methods_and_checks": ["Plane-wave PAW DFT on slabs in the DFT code, with no zero-point terms. A learned potential proposed the structures, r²SCAN+rVV10 converged them, and any other method is a single point on those. This sort of step hasn't been checked against measurements. Where 17 of our saddles' energies from the gas were set against experiments, mostly for small molecules on silicon and metals, r²SCAN+rVV10 was off by 0.38 eV on average (70% of their mean size), and too low in 16. On the same structures the error was 0.30 eV (55%) in rev-vdW-DF2, 0.28 eV (51%) in RPBE. RPBE has no dispersion term, so can put a state that dispersion binds, as it does a large adsorbed molecule, far too high. The methods' agreement is therefore also counted without it. A value “on a cluster” is a hybrid's on the slab, corrected to the named method on a cluster that is cut from it, and so isn't independent of that hybrid's."], "members": [{"member": "(001)-2×1", "r²SCAN+rVV10": -0.23, "CCSD(T) on a cluster": -0.3, "HSE06-D3(BJ)": -0.33, "rev-vdW-DF2": -0.2, "RPBE": 0.2, "ωB97M-V": -0.3}, {"member": "(110)", "r²SCAN+rVV10": -0.15, "CCSD(T) on a cluster": -0.17, "HSE06-D3(BJ)": -0.21, "rev-vdW-DF2": -0.15, "RPBE": 0.07, "ωB97M-V": -0.18}, {"member": "(111)", "r²SCAN+rVV10": -0.13, "CCSD(T) on a cluster": -0.19, "HSE06-D3(BJ)": -0.22, "rev-vdW-DF2": -0.13, "RPBE": 0.13, "ωB97M-V on a cluster": -0.19}], "agreement": {"margin": 0.03, "all methods but CCSD(T) on a cluster and RPBE and ωB97M-V on a cluster": {"on_each_member's_sign": {"agree": 3, "disagree": 0}, "on_each_pair's_order": {"agree": 2, "disagree": 0, "too_close_to_tell": 1}}, "all methods": {"on_each_member's_sign": {"agree": 0, "disagree": 3}, "on_each_pair's_order": {"agree": 0, "disagree": 2, "too_close_to_tell": 1}}, "HSE06-D3(BJ) against r²SCAN+rVV10": {"on_each_member's_sign": {"agree": 3, "disagree": 0}, "on_each_pair's_order": {"agree": 2, "disagree": 0, "too_close_to_tell": 1}, "mean_difference": -0.0833, "mean_absolute_difference_as_percent_of_the_mean_size": 49.0, "mean_absolute_difference_in_changes_between_members_as_percent_of_their_mean_size": 40.0}, "rev-vdW-DF2 against r²SCAN+rVV10": {"on_each_member's_sign": {"agree": 3, "disagree": 0}, "on_each_pair's_order": {"agree": 2, "disagree": 0, "too_close_to_tell": 1}, "mean_difference": 0.01, "mean_absolute_difference_as_percent_of_the_mean_size": 5.9, "mean_absolute_difference_in_changes_between_members_as_percent_of_their_mean_size": 30.0}, "ωB97M-V against r²SCAN+rVV10": {"on_each_member's_sign": {"agree": 2, "disagree": 0}, "on_each_pair's_order": {"agree": 1, "disagree": 0}, "mean_difference": -0.05, "mean_absolute_difference_as_percent_of_the_mean_size": 26.3, "mean_absolute_difference_in_changes_between_members_as_percent_of_their_mean_size": 50.0}, "CCSD(T) on a cluster against r²SCAN+rVV10": {"on_each_member's_sign": {"agree": 3, "disagree": 0}, "on_each_pair's_order": {"agree": 2, "disagree": 0, "too_close_to_tell": 1}, "mean_difference": -0.05, "mean_absolute_difference_as_percent_of_the_mean_size": 29.4, "mean_absolute_difference_in_changes_between_members_as_percent_of_their_mean_size": 50.0}, "RPBE against r²SCAN+rVV10": {"on_each_member's_sign": {"agree": 0, "disagree": 3}, "on_each_pair's_order": {"agree": 0, "disagree": 2, "too_close_to_tell": 1}, "mean_difference": 0.303, "mean_absolute_difference_as_percent_of_the_mean_size": 178.4, "mean_absolute_difference_in_changes_between_members_as_percent_of_their_mean_size": 210.0}}}, {"quantity": "the reaction energy, in eV", "methods_and_checks": ["Plane-wave PAW DFT on slabs in the DFT code, with no zero-point terms. A learned potential proposed the structures, r²SCAN+rVV10 converged them, and any other method is a single point on those. This sort of step hasn't been checked against measurements. Where 17 of our saddles' energies from the gas were set against experiments, mostly for small molecules on silicon and metals, r²SCAN+rVV10 was off by 0.38 eV on average (70% of their mean size), and too low in 16. On the same structures the error was 0.30 eV (55%) in rev-vdW-DF2, 0.28 eV (51%) in RPBE. RPBE has no dispersion term, so can put a state that dispersion binds, as it does a large adsorbed molecule, far too high. The methods' agreement is therefore also counted without it. A value “on a cluster” is a hybrid's on the slab, corrected to the named method on a cluster that is cut from it, and so isn't independent of that hybrid's."], "members": [{"member": "(001)-2×1", "r²SCAN+rVV10": -0.32, "CCSD(T) on a cluster": -0.29, "HSE06-D3(BJ)": -0.39, "rev-vdW-DF2": -0.36, "RPBE": -0.13, "ωB97M-V": -0.25}, {"member": "(110)", "r²SCAN+rVV10": -0.3, "CCSD(T) on a cluster": -0.28, "HSE06-D3(BJ)": -0.38, "rev-vdW-DF2": -0.33, "RPBE": -0.01, "ωB97M-V": -0.24}, {"member": "(111)", "r²SCAN+rVV10": -0.35, "CCSD(T) on a cluster": -0.37, "HSE06-D3(BJ)": -0.42, "rev-vdW-DF2": -0.38, "RPBE": -0.11, "ωB97M-V on a cluster": -0.33}], "agreement": {"margin": 0.03, "all methods but CCSD(T) on a cluster and RPBE and ωB97M-V on a cluster": {"on_each_member's_sign": {"agree": 3, "disagree": 0}, "on_each_pair's_order": {"agree": 1, "disagree": 0, "too_close_to_tell": 2}}, "all methods": {"on_each_member's_sign": {"agree": 2, "disagree": 0, "too_close_to_tell": 1}, "on_each_pair's_order": {"agree": 1, "disagree": 0, "too_close_to_tell": 2}}, "HSE06-D3(BJ) against r²SCAN+rVV10": {"on_each_member's_sign": {"agree": 3, "disagree": 0}, "on_each_pair's_order": {"agree": 1, "disagree": 0, "too_close_to_tell": 2}, "mean_difference": -0.0733, "mean_absolute_difference_as_percent_of_the_mean_size": 22.7, "mean_absolute_difference_in_changes_between_members_as_percent_of_their_mean_size": 20.0}, "rev-vdW-DF2 against r²SCAN+rVV10": {"on_each_member's_sign": {"agree": 3, "disagree": 0}, "on_each_pair's_order": {"agree": 1, "disagree": 0, "too_close_to_tell": 2}, "mean_difference": -0.0333, "mean_absolute_difference_as_percent_of_the_mean_size": 10.3, "mean_absolute_difference_in_changes_between_members_as_percent_of_their_mean_size": 20.0}, "ωB97M-V against r²SCAN+rVV10": {"on_each_member's_sign": {"agree": 2, "disagree": 0}, "on_each_pair's_order": {"agree": 0, "disagree": 0, "too_close_to_tell": 1}, "mean_difference": 0.065, "mean_absolute_difference_as_percent_of_the_mean_size": 21.0, "mean_absolute_difference_in_changes_between_members_as_percent_of_their_mean_size": null}, "CCSD(T) on a cluster against r²SCAN+rVV10": {"on_each_member's_sign": {"agree": 3, "disagree": 0}, "on_each_pair's_order": {"agree": 1, "disagree": 0, "too_close_to_tell": 2}, "mean_difference": 0.01, "mean_absolute_difference_as_percent_of_the_mean_size": 7.2, "mean_absolute_difference_in_changes_between_members_as_percent_of_their_mean_size": 100.0}, "RPBE against r²SCAN+rVV10": {"on_each_member's_sign": {"agree": 2, "disagree": 0, "too_close_to_tell": 1}, "on_each_pair's_order": {"agree": 1, "disagree": 0, "too_close_to_tell": 2}, "mean_difference": 0.24, "mean_absolute_difference_as_percent_of_the_mean_size": 74.2, "mean_absolute_difference_in_changes_between_members_as_percent_of_their_mean_size": 200.0}}}]}